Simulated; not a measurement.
{"formula": "Sc2MgHfP4", "space_group": "P2/m", "property": "band gap", "method": {"name": "HSE06, without phonons or spin–orbit coupling", "program": "dft", "known_error": "In our tests HSE06 closed several narrow gaps, of up to 0.3 eV, and an optical one of 0.75 eV. A zero can also be false where the real crystal has a lower symmetry."}, "structure": {"cell": {"a": 6.491, "b": 3.748, "c": 6.517, "beta": 109.49}, "sites": [["Sc", "1a", 0, 0, 0], ["Sc", "1f", 0, 0.5, 0.5], ["Mg", "1e", 0.5, 0.5, 0], ["Hf", "1g", 0.5, 0, 0.5], ["P", "2m", 0.2513, 0, 0.7464], ["P", "2n", 0.2517, 0.5, 0.2543]], "relaxed_in": "r²SCAN", "starting_structure": "a calculated one from the Alexandria database"}, "values": {"band_gap_eV": 0.0}, "ground_state": {"method": "r²SCAN", "program": "dft", "energy_above_hull_meV_per_atom": 44, "band_gap_eV": 0.0, "band_gap_with_spin_orbit_eV": 0.0, "magnetic_order": "none"}, "run_times": {"this_property": ["HSE06 single point with band energies (8 atoms, 96 k-points, bands at 4 k-points): 17 s on 16 vCPUs (AMD EPYC)."]}}